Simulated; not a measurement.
{"series": "Ions by the loss of C2H4 from Ga(C2H4)X3, in the gas", "what_changes": "the ligand X", "about": "These values are gathered from the members' own records, and the series may have further members that aren't given here. A pair of members is compared in the methods that have both. The methods disagree on it if two put it in opposite orders, each by more than any stated margin, and it's otherwise too close to tell if one is within that margin. Signs are counted likewise. A percentage is null where the mean size is within the margin. Agreement between methods doesn't show that they're right.", "quantities": [{"quantity": "the threshold at 0 K of dissociative ionisation, in eV", "methods_and_checks": ["A threshold is the least energy that an electron has to bring for the parts at rest, with no barrier or resonance calculated, and a negative one means that the step gives out energy. Single points in PySCF, in a triple-zeta basis with diffuse functions (quadruple zeta for CCSD(T)), on ωB97X-D3(BJ) structures, with a shared spin–orbit shift and, unless the value is vertical, zero-point energy. A member may never have been made. Each ion has the lowest form that any start reached. Other isomers weren't searched for, and may lie lower. The check that follows covers only the members that are marked as within it. On 16 measured thresholds of dissociative ionisation (of halomethanes, three hydrides and three carbonyls), ωB97M-V is off by a mean of 0.25 eV (2.1%), which passes the limit of 3% that was set beforehand, as do its trends."], "members": [{"member": "e⁻ + GaH3(C2H4) → GaH3⁺ (as loosely held pieces) + C2H4 + 2 e⁻ (X = H)", "note": "GaH3⁺ has 1 stretched or broken Ga–H bond (2.17 Å). Without the long bond, its pieces are GaH2 (Hirshfeld charge +0.82) and H (Hirshfeld charge +0.18). So this value isn't comparable with an intact ion's.", "ωB97M-V": 10.58, "PBE0-D3(BJ)": 10.48, "r²SCAN-D4": 10.57, "B2GP-PLYP-D3(BJ)": 10.48, "CCSD(T)": 10.61}, {"member": "e⁻ + GaMe3(C2H4) → GaMe3⁺ + C2H4 + 2 e⁻ (X = Me)", "ωB97M-V": 8.79, "PBE0-D3(BJ)": 8.67, "r²SCAN-D4": 8.6, "B2GP-PLYP-D3(BJ)": 8.75, "CCSD(T)": 8.88}, {"member": "e⁻ + GaF3(C2H4) → GaF3⁺ + C2H4 + 2 e⁻ (X = F)", "ωB97M-V": 14.54, "PBE0-D3(BJ)": 14.37, "r²SCAN-D4": 14.24, "B2GP-PLYP-D3(BJ)": 14.77, "CCSD(T)": 14.87}, {"member": "e⁻ + GaBr3(C2H4) → GaBr3⁺ + C2H4 + 2 e⁻ (X = Br)", "ωB97M-V": 10.79, "PBE0-D3(BJ)": 10.65, "r²SCAN-D4": 10.61, "B2GP-PLYP-D3(BJ)": 10.77, "CCSD(T)": 10.84}], "agreement": {"margin": 0.05, "all methods": {"on_each_member's_sign": {"agree": 4, "disagree": 0}, "on_each_pair's_order": {"agree": 5, "disagree": 0, "too_close_to_tell": 1}}, "PBE0-D3(BJ) against ωB97M-V": {"on_each_member's_sign": {"agree": 4, "disagree": 0}, "on_each_pair's_order": {"agree": 6, "disagree": 0}, "mean_difference": -0.132, "mean_absolute_difference_as_percent_of_the_mean_size": 1.2, "mean_absolute_difference_in_changes_between_members_as_percent_of_their_mean_size": 1.3}, "r²SCAN-D4 against ωB97M-V": {"on_each_member's_sign": {"agree": 4, "disagree": 0}, "on_each_pair's_order": {"agree": 5, "disagree": 0, "too_close_to_tell": 1}, "mean_difference": -0.17, "mean_absolute_difference_as_percent_of_the_mean_size": 1.5, "mean_absolute_difference_in_changes_between_members_as_percent_of_their_mean_size": 5.0}, "B2GP-PLYP-D3(BJ) against ωB97M-V": {"on_each_member's_sign": {"agree": 4, "disagree": 0}, "on_each_pair's_order": {"agree": 6, "disagree": 0}, "mean_difference": 0.0175, "mean_absolute_difference_as_percent_of_the_mean_size": 0.9, "mean_absolute_difference_in_changes_between_members_as_percent_of_their_mean_size": 5.8}, "CCSD(T) against ωB97M-V": {"on_each_member's_sign": {"agree": 4, "disagree": 0}, "on_each_pair's_order": {"agree": 6, "disagree": 0}, "mean_difference": 0.125, "mean_absolute_difference_as_percent_of_the_mean_size": 1.1, "mean_absolute_difference_in_changes_between_members_as_percent_of_their_mean_size": 5.4}}}, {"quantity": "the threshold at 0 K of dissociative attachment, with the electron on what remains, in eV", "methods_and_checks": ["A threshold is the least energy that an electron has to bring for the parts at rest, with no barrier or resonance calculated, and a negative one means that the step gives out energy. Single points in PySCF, in a triple-zeta basis with diffuse functions (quadruple zeta for CCSD(T)), on ωB97X-D3(BJ) structures, with a shared spin–orbit shift and, unless the value is vertical, zero-point energy. A member may never have been made. Each ion has the lowest form that any start reached. Other isomers weren't searched for, and may lie lower. Thresholds of attachment aren't checked against measurements."], "members": [{"member": "e⁻ + GaH3(C2H4) → GaH3⁻ + C2H4 (X = H)", "ωB97M-V": 0.09, "PBE0-D3(BJ)": 0.03, "r²SCAN-D4": -0.04, "B2GP-PLYP-D3(BJ)": 0.13, "CCSD(T)": 0.03}, {"member": "e⁻ + GaMe3(C2H4) → GaMe3⁻ + C2H4 (X = Me)", "ωB97M-V": 0.41, "PBE0-D3(BJ)": 0.35, "r²SCAN-D4": 0.29, "B2GP-PLYP-D3(BJ)": 0.41, "CCSD(T)": 0.33}, {"member": "e⁻ + GaF3(C2H4) → GaF3⁻ + C2H4 (X = F)", "ωB97M-V": -1.14, "PBE0-D3(BJ)": -1.16, "r²SCAN-D4": -1.17, "B2GP-PLYP-D3(BJ)": -1.1, "CCSD(T)": -1.09}, {"member": "e⁻ + GaBr3(C2H4) → GaBr3⁻ + C2H4 (X = Br)", "ωB97M-V": -1.63, "PBE0-D3(BJ)": -1.62, "r²SCAN-D4": -1.72, "B2GP-PLYP-D3(BJ)": -1.55, "CCSD(T)": -1.61}], "agreement": {"margin": 0.05, "all methods": {"on_each_member's_sign": {"agree": 3, "disagree": 0, "too_close_to_tell": 1}, "on_each_pair's_order": {"agree": 6, "disagree": 0}}, "PBE0-D3(BJ) against ωB97M-V": {"on_each_member's_sign": {"agree": 3, "disagree": 0, "too_close_to_tell": 1}, "on_each_pair's_order": {"agree": 6, "disagree": 0}, "mean_difference": -0.0325, "mean_absolute_difference_as_percent_of_the_mean_size": 4.6, "mean_absolute_difference_in_changes_between_members_as_percent_of_their_mean_size": 3.4}, "r²SCAN-D4 against ωB97M-V": {"on_each_member's_sign": {"agree": 3, "disagree": 0, "too_close_to_tell": 1}, "on_each_pair's_order": {"agree": 6, "disagree": 0}, "mean_difference": -0.0925, "mean_absolute_difference_as_percent_of_the_mean_size": 11.3, "mean_absolute_difference_in_changes_between_members_as_percent_of_their_mean_size": 4.5}, "B2GP-PLYP-D3(BJ) against ωB97M-V": {"on_each_member's_sign": {"agree": 4, "disagree": 0}, "on_each_pair's_order": {"agree": 6, "disagree": 0}, "mean_difference": 0.04, "mean_absolute_difference_as_percent_of_the_mean_size": 4.9, "mean_absolute_difference_in_changes_between_members_as_percent_of_their_mean_size": 3.3}, "CCSD(T) against ωB97M-V": {"on_each_member's_sign": {"agree": 3, "disagree": 0, "too_close_to_tell": 1}, "on_each_pair's_order": {"agree": 6, "disagree": 0}, "mean_difference": -0.0175, "mean_absolute_difference_as_percent_of_the_mean_size": 6.4, "mean_absolute_difference_in_changes_between_members_as_percent_of_their_mean_size": 6.4}}}]}